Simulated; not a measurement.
{"material": "Al₀.₈₁₂₅Ga₀.₁₈₇₅N/Al₀.₆₈₇₅Ga₀.₃₁₂₅N on AlN(0001)", "family": "junctions of wurtzite nitrides and oxides", "design": {"substrate": "AlN", "face": "0001", "first": "Al0.8125Ga0.1875N", "second": "Al0.6875Ga0.3125N"}, "junction": "Al₀.₈₁₂₅Ga₀.₁₈₇₅N/Al₀.₆₈₇₅Ga₀.₃₁₂₅N on AlN(0001)", "substrate": "AlN", "face": "0001", "method": "VASP. Each layer is strained to the substrate's lattice and relaxed in r²SCAN+rVV10. Its band edges are HSE06's, plus the shift that spin–orbit coupling gives the valence edge in r²SCAN. A superlattice of the two, relaxed in r²SCAN, lines them up. An alloy's conduction edge is the centre of its lowest unfolded valley.", "check_against_measurements": {"summary": "Against ten measured wurtzite junctions, all with GaN or ZnO as one side, changes in the barrier for holes were worse than predicting none. That comes from ScAlN on GaN, which missed a second-hand value (Jin et al., 2020, as quoted by Lonergan et al., 2026) by 0.79 eV. Our DFT code gives the same barrier within 0.01, and the cause is unchecked. Scandium was left out of these rules after that was seen. The other nine missed by 0.07 on average, where their measured barriers average only 0.11 and none is over 0.25, so they miss the bar too. Of four barriers for electrons, two came out at about half the measured value, and one at over twice it. Larger barriers are unchecked, and the gaps weren't scored.", "properties": {"barrier for electrons": {"bar": "missed, with only four measured junctions against the six needed, which were 0.18 eV off on barriers that average 0.33", "least_change_taken_as_resolved": "0.35 eV"}, "barrier for holes": {"bar": "missed, with an error in a change of 0.25 eV, or 0.09 without one junction with scandium, where predicting no change has 0.17 and the bar is half of that", "least_change_taken_as_resolved": "0.35 eV"}}, "failed": {"barrier for holes, counting one junction with scandium, which was then left out of the family": "an error in a change of 0.25 eV, against a bar of 0.09 and 0.17 for predicting no change"}}, "limits": "The atoms are at rest and the interfaces abrupt. Each layer is taken as coherent and uniform, whether or not it could be grown so. This method's gaps are mostly too small, by up to about 0.3 eV in cubic III–V compounds, 0.5 in cubic II–VI ones and 0.9 in ZnO, so it can close a narrow gap that is really open. On this polar face the layers' polarisation gives them fields. The barriers are the steps at the interfaces, without those. An alloy's small cell can split its top valence bands without any strain, which lifts its valence edge. The small cell also mixes the valleys, so the conduction edge can lie 0.3 eV above the cell's lowest level, and is then uncertain by about 0.1. The line-up is the mean over two cuts of the alloy's cell, of which the first is shown.", "definition": "A barrier is the step in energy that a carrier meets in passing from the first layer into the second, as the mean of the superlattice's two interfaces. For electrons it is the second layer's conduction edge less the first's, and for holes the first layer's valence edge less the second's.", "barriers_eV": {"HSE06": {"electrons": -0.202, "holes": -0.182}, "HSE06 with spin–orbit coupling": {"electrons": -0.202, "holes": -0.181}}, "alignment_as_calculated": "of type I, with both carriers in the second layer, though its smaller barrier is near enough to zero for the method's error to change the type", "fields_along_0001_in_the_superlattices_layers_MV_per_cm": [0.6, -1.2], "first_layer": {"material": "Al0.8125Ga0.1875N", "cell": "one special quasirandom structure of 32 atoms", "unstrained_a_by_Vegards_law_A": 3.117, "mean_strain_in_plane_percent": -0.48, "strain_along_growth_axis_percent": 0.36, "mean_tensile_stress_in_plane_GPa": -2.2, "mean_bond_lengths_A": {"Al–N": 1.886, "Ga–N": 1.936}, "band_gap_eV": {"HSE06": 5.183, "HSE06 with spin–orbit coupling": 5.18}, "HSE06_valleys_above_conduction_edge_eV": {"Γ": [0.0], "U": [0.96, 0.95, 0.95], "K": [1.15], "M": [1.86, 1.8, 1.8]}, "r2SCAN_splitting_of_top_two_valence_bands_by_strain_and_the_cells_low_symmetry_eV": 0.014, "structure_before_relaxing": {"cell_A": [[6.204, 0.0, 0.0], [-3.102, 5.373, 0.0], [0.0, 0.0, 10.049]], "symbols": ["Al", "N", "Al", "N", "Al", "N", "Al", "N", "Al", "N", "Al", "N", "Al", "N", "Ga", "N", "Ga", "N", "Al", "N", "Al", "N", "Al", "N", "Ga", "N", "Al", "N", "Al", "N", "Al", "N"], "positions_A": [[-0.0, 1.791, 1.256], [-0.0, 1.791, 3.14], [1.551, 0.895, 3.768], [1.551, 0.895, 0.628], [-0.0, 1.791, 6.281], [-0.0, 1.791, 8.165], [1.551, 0.895, 8.793], [1.551, 0.895, 5.653], [-1.551, 4.477, 1.256], [-1.551, 4.477, 3.14], [-0.0, 3.582, 3.768], [-0.0, 3.582, 0.628], [-1.551, 4.477, 6.281], [-1.551, 4.477, 8.165], [-0.0, 3.582, 8.793], [-0.0, 3.582, 5.653], [3.102, 1.791, 1.256], [3.102, 1.791, 3.14], [4.653, 0.895, 3.768], [4.653, 0.895, 0.628], [3.102, 1.791, 6.281], [3.102, 1.791, 8.165], [4.653, 0.895, 8.793], [4.653, 0.895, 5.653], [1.551, 4.477, 1.256], [1.551, 4.477, 3.14], [3.102, 3.582, 3.768], [3.102, 3.582, 0.628], [1.551, 4.477, 6.281], [1.551, 4.477, 8.165], [3.102, 3.582, 8.793], [3.102, 3.582, 5.653]]}, "structure_after_relaxing": {"cell_A": [[6.204, 0.0, 0.0], [-3.102, 5.373, 0.0], [0.0, 0.0, 10.056]], "symbols": ["Al", "N", "Al", "N", "Al", "N", "Al", "N", "Al", "N", "Al", "N", "Al", "N", "Ga", "N", "Ga", "N", "Al", "N", "Al", "N", "Al", "N", "Ga", "N", "Al", "N", "Al", "N", "Al", "N"], "positions_A": [[0.002, 1.785, 1.258], [-0.001, 1.787, 3.159], [1.547, 0.893, 3.771], [1.517, 0.876, 0.622], [0.001, 1.789, 6.264], [0.003, 1.753, 8.15], [1.548, 0.894, 8.776], [1.551, 0.895, 5.663], [-1.556, 4.482, 1.258], [-1.555, 4.479, 3.159], [-0.006, 3.578, 3.767], [-0.032, 3.563, 0.682], [-1.552, 4.479, 6.264], [-1.583, 4.499, 8.15], [-0.003, 3.58, 8.783], [-0.003, 3.58, 5.667], [3.103, 1.792, 1.252], [3.103, 1.791, 3.209], [4.657, 0.9, 3.784], [4.688, 0.916, 0.598], [3.1, 1.79, 6.272], [3.098, 1.789, 8.176], [4.654, 0.897, 8.762], [4.652, 0.899, 5.674], [1.559, 4.482, 1.266], [1.554, 4.479, 3.22], [3.108, 3.583, 3.784], [3.137, 3.602, 0.598], [1.551, 4.477, 6.26], [1.581, 4.495, 8.153], [3.104, 3.582, 8.762], [3.104, 3.58, 5.674]]}}, "second_layer": {"material": "Al0.6875Ga0.3125N", "cell": "one special quasirandom structure of 32 atoms", "unstrained_a_by_Vegards_law_A": 3.127, "mean_strain_in_plane_percent": -0.8, "strain_along_growth_axis_percent": 0.57, "mean_tensile_stress_in_plane_GPa": -3.7, "mean_bond_lengths_A": {"Al–N": 1.884, "Ga–N": 1.934}, "band_gap_eV": {"HSE06": 4.799, "HSE06 with spin–orbit coupling": 4.797}, "HSE06_valleys_above_conduction_edge_eV": {"Γ": [0.0], "U": [1.1, 1.11, 1.1], "K": [1.39], "M": [1.96, 2.02, 1.96]}, "r2SCAN_splitting_of_top_two_valence_bands_by_strain_and_the_cells_low_symmetry_eV": 0.019, "structure_before_relaxing": {"cell_A": [[6.204, 0.0, 0.0], [-3.102, 5.373, 0.0], [0.0, 0.0, 10.121]], "symbols": ["Al", "N", "Al", "N", "Al", "N", "Ga", "N", "Al", "N", "Al", "N", "Al", "N", "Ga", "N", "Al", "N", "Ga", "N", "Al", "N", "Ga", "N", "Ga", "N", "Al", "N", "Al", "N", "Al", "N"], "positions_A": [[-0.0, 1.791, 1.265], [-0.0, 1.791, 3.163], [1.551, 0.895, 3.795], [1.551, 0.895, 0.633], [-0.0, 1.791, 6.325], [-0.0, 1.791, 8.223], [1.551, 0.895, 8.856], [1.551, 0.895, 5.693], [-1.551, 4.477, 1.265], [-1.551, 4.477, 3.163], [-0.0, 3.582, 3.795], [-0.0, 3.582, 0.633], [-1.551, 4.477, 6.325], [-1.551, 4.477, 8.223], [-0.0, 3.582, 8.856], [-0.0, 3.582, 5.693], [3.102, 1.791, 1.265], [3.102, 1.791, 3.163], [4.653, 0.895, 3.795], [4.653, 0.895, 0.633], [3.102, 1.791, 6.325], [3.102, 1.791, 8.223], [4.653, 0.895, 8.856], [4.653, 0.895, 5.693], [1.551, 4.477, 1.265], [1.551, 4.477, 3.163], [3.102, 3.582, 3.795], [3.102, 3.582, 0.633], [1.551, 4.477, 6.325], [1.551, 4.477, 8.223], [3.102, 3.582, 8.856], [3.102, 3.582, 5.693]]}, "structure_after_relaxing": {"cell_A": [[6.204, 0.0, 0.0], [-3.102, 5.373, 0.0], [0.0, 0.0, 10.129]], "symbols": ["Al", "N", "Al", "N", "Al", "N", "Ga", "N", "Al", "N", "Al", "N", "Al", "N", "Ga", "N", "Al", "N", "Ga", "N", "Al", "N", "Ga", "N", "Ga", "N", "Al", "N", "Al", "N", "Al", "N"], "positions_A": [[0.004, 1.792, 1.281], [0.033, 1.812, 3.172], [1.553, 0.895, 3.788], [1.551, 0.893, 0.696], [0.008, 1.793, 6.298], [0.006, 1.79, 8.177], [1.551, 0.892, 8.864], [1.554, 0.895, 5.687], [-1.556, 4.474, 1.279], [-1.554, 4.476, 3.183], [-0.007, 3.581, 3.801], [-0.036, 3.563, 0.673], [-1.554, 4.478, 6.296], [-1.586, 4.461, 8.188], [-0.005, 3.582, 8.852], [-0.002, 3.583, 5.697], [3.099, 1.799, 1.268], [3.068, 1.815, 3.16], [4.65, 0.903, 3.81], [4.655, 0.934, 0.679], [3.094, 1.796, 6.312], [3.096, 1.83, 8.2], [4.653, 0.898, 8.85], [4.65, 0.896, 5.758], [1.558, 4.471, 1.275], [1.553, 4.438, 3.221], [3.108, 3.579, 3.804], [3.141, 3.563, 0.614], [1.553, 4.468, 6.309], [1.584, 4.455, 8.205], [3.106, 3.581, 8.846], [3.104, 3.58, 5.693]]}}, "superlattice_before_relaxing": {"cell_A": [[6.204, 0.0, 0.0], [-3.102, 5.373, 0.0], [0.0, 0.0, 30.277]], "symbols": ["Al", "N", "Al", "N", "Al", "N", "Al", "N", "Al", "N", "Al", "N", "Al", "N", "Ga", "N", "Ga", "N", "Al", "N", "Al", "N", "Al", "N", "Ga", "N", "Al", "N", "Al", "N", "Al", "N", "Al", "N", "Al", "N", "Al", "N", "Al", "N", "Ga", "N", "Al", "N", "Ga", "N", "Al", "N", "Al", "N", "Al", "N", "Al", "N", "Ga", "N", "Al", "N", "Al", "N", "Al", "N", "Ga", "N", "Al", "N", "Ga", "N", "Al", "N", "Ga", "N", "Ga", "N", "Al", "N", "Al", "N", "Al", "N", "Al", "N", "Al", "N", "Al", "N", "Al", "N", "Al", "N", "Ga", "N", "Ga", "N", "Al", "N"], "positions_A": [[0.002, 1.785, 1.258], [-0.001, 1.787, 3.159], [1.547, 0.893, 3.771], [1.517, 0.876, 0.622], [0.001, 1.789, 6.264], [0.003, 1.753, 8.15], [1.548, 0.894, 8.776], [1.551, 0.895, 5.663], [-1.556, 4.482, 1.258], [-1.555, 4.479, 3.159], [-0.006, 3.578, 3.767], [-0.032, 3.563, 0.682], [-1.552, 4.479, 6.264], [-1.583, 4.499, 8.15], [-0.003, 3.58, 8.783], [-0.003, 3.58, 5.667], [3.103, 1.792, 1.252], [3.103, 1.791, 3.209], [4.657, 0.9, 3.784], [4.688, 0.916, 0.598], [3.1, 1.79, 6.272], [3.098, 1.789, 8.176], [4.654, 0.897, 8.762], [4.652, 0.899, 5.674], [1.559, 4.482, 1.266], [1.554, 4.479, 3.22], [3.108, 3.583, 3.784], [3.137, 3.602, 0.598], [1.551, 4.477, 6.26], [1.581, 4.495, 8.153], [3.104, 3.582, 8.762], [3.104, 3.58, 5.674], [0.002, 1.785, 11.313], [-0.001, 1.787, 13.215], [1.547, 0.893, 13.826], [1.517, 0.876, 10.678], [-1.556, 4.482, 11.313], [-1.555, 4.479, 13.215], [-0.006, 3.578, 13.823], [-0.032, 3.563, 10.737], [3.103, 1.792, 11.307], [3.103, 1.791, 13.265], [4.657, 0.9, 13.84], [4.688, 0.916, 10.654], [1.559, 4.482, 11.321], [1.554, 4.479, 13.276], [3.108, 3.583, 13.84], [3.137, 3.602, 10.654], [0.004, 1.792, 16.365], [0.033, 1.812, 18.255], [1.553, 0.895, 18.872], [1.551, 0.893, 15.78], [0.008, 1.793, 21.381], [0.006, 1.79, 23.26], [1.551, 0.892, 23.948], [1.554, 0.895, 20.771], [-1.556, 4.474, 16.363], [-1.554, 4.476, 18.267], [-0.007, 3.581, 18.885], [-0.036, 3.563, 15.757], [-1.554, 4.478, 21.38], [-1.586, 4.461, 23.271], [-0.005, 3.582, 23.936], [-0.002, 3.583, 20.781], [3.099, 1.799, 16.351], [3.068, 1.815, 18.244], [4.65, 0.903, 18.893], [4.655, 0.934, 15.762], [3.094, 1.796, 21.395], [3.096, 1.83, 23.284], [4.653, 0.898, 23.934], [4.65, 0.896, 20.842], [1.558, 4.471, 16.359], [1.553, 4.438, 18.305], [3.108, 3.579, 18.887], [3.141, 3.563, 15.698], [1.553, 4.468, 21.393], [1.584, 4.455, 23.289], [3.106, 3.581, 23.93], [3.104, 3.58, 20.777], [0.004, 1.792, 26.494], [0.033, 1.812, 28.384], [1.553, 0.895, 29.001], [1.551, 0.893, 25.909], [-1.556, 4.474, 26.492], [-1.554, 4.476, 28.396], [-0.007, 3.581, 29.014], [-0.036, 3.563, 25.886], [3.099, 1.799, 26.48], [3.068, 1.815, 28.373], [4.65, 0.903, 29.022], [4.655, 0.934, 25.891], [1.558, 4.471, 26.488], [1.553, 4.438, 28.434], [3.108, 3.579, 29.016], [3.141, 3.563, 25.827]]}, "superlattice_after_relaxing": {"cell_A": [[6.204, 0.0, 0.0], [-3.102, 5.373, 0.0], [0.0, 0.0, 30.277]], "symbols": ["Al", "N", "Al", "N", "Al", "N", "Al", "N", "Al", "N", "Al", "N", "Al", "N", "Ga", "N", "Ga", "N", "Al", "N", "Al", "N", "Al", "N", "Ga", "N", "Al", "N", "Al", "N", "Al", "N", "Al", "N", "Al", "N", "Al", "N", "Al", "N", "Ga", "N", "Al", "N", "Ga", "N", "Al", "N", "Al", "N", "Al", "N", "Al", "N", "Ga", "N", "Al", "N", "Al", "N", "Al", "N", "Ga", "N", "Al", "N", "Ga", "N", "Al", "N", "Ga", "N", "Ga", "N", "Al", "N", "Al", "N", "Al", "N", "Al", "N", "Al", "N", "Al", "N", "Al", "N", "Al", "N", "Ga", "N", "Ga", "N", "Al", "N"], "positions_A": [[0.009, 1.795, 1.266], [0.005, 1.793, 3.166], [1.548, 0.893, 3.782], [1.516, 0.875, 0.622], [0.002, 1.789, 6.272], [0.003, 1.753, 8.157], [1.549, 0.895, 8.782], [1.551, 0.894, 5.672], [-1.549, 4.479, 1.257], [-1.55, 4.478, 3.161], [-0.005, 3.579, 3.782], [-0.038, 3.56, 0.629], [-1.551, 4.48, 6.275], [-1.582, 4.498, 8.159], [-0.002, 3.58, 8.795], [-0.002, 3.581, 5.677], [3.094, 1.793, 1.275], [3.101, 1.793, 3.225], [4.66, 0.9, 3.786], [4.686, 0.917, 0.668], [3.102, 1.79, 6.278], [3.1, 1.789, 8.181], [4.655, 0.897, 8.773], [4.655, 0.898, 5.678], [1.55, 4.468, 1.27], [1.553, 4.475, 3.226], [3.11, 3.585, 3.792], [3.139, 3.6, 0.612], [1.553, 4.478, 6.269], [1.582, 4.495, 8.161], [3.104, 3.582, 8.772], [3.106, 3.582, 5.681], [0.003, 1.783, 11.324], [0.001, 1.785, 13.223], [1.545, 0.891, 13.845], [1.517, 0.876, 10.682], [-1.556, 4.484, 11.321], [-1.555, 4.481, 13.219], [-0.01, 3.577, 13.829], [-0.032, 3.562, 10.748], [3.102, 1.79, 11.32], [3.101, 1.79, 13.277], [4.658, 0.902, 13.853], [4.688, 0.916, 10.663], [1.559, 4.482, 11.334], [1.554, 4.48, 13.291], [3.112, 3.584, 13.849], [3.137, 3.602, 10.663], [0.004, 1.793, 16.35], [0.035, 1.813, 18.244], [1.552, 0.895, 18.865], [1.548, 0.892, 15.745], [0.007, 1.793, 21.375], [0.005, 1.79, 23.255], [1.552, 0.892, 23.937], [1.553, 0.895, 20.764], [-1.55, 4.478, 16.357], [-1.55, 4.478, 18.261], [-0.007, 3.581, 18.878], [-0.041, 3.561, 15.72], [-1.554, 4.478, 21.37], [-1.587, 4.461, 23.263], [-0.005, 3.583, 23.926], [-0.002, 3.582, 20.775], [3.097, 1.792, 16.345], [3.067, 1.811, 18.238], [4.651, 0.904, 18.885], [4.655, 0.937, 15.741], [3.094, 1.797, 21.384], [3.096, 1.83, 23.275], [4.652, 0.898, 23.927], [4.65, 0.897, 20.835], [1.548, 4.473, 16.352], [1.549, 4.439, 18.298], [3.108, 3.579, 18.872], [3.141, 3.564, 15.732], [1.554, 4.469, 21.382], [1.585, 4.455, 23.28], [3.106, 3.581, 23.92], [3.103, 3.58, 20.766], [0.005, 1.792, 26.482], [0.037, 1.813, 28.37], [1.548, 0.893, 28.994], [1.551, 0.892, 25.901], [-1.556, 4.475, 26.481], [-1.552, 4.476, 28.384], [-0.011, 3.578, 29.006], [-0.036, 3.563, 25.878], [3.098, 1.798, 26.475], [3.065, 1.814, 28.371], [4.654, 0.904, 29.004], [4.654, 0.934, 25.888], [1.557, 4.469, 26.481], [1.551, 4.435, 28.431], [3.111, 3.581, 29.004], [3.14, 3.562, 25.821]]}, "run_times": ["r²SCAN+rVV10 relaxation of a strained layer in VASP, 2 runs (32 atoms): 638 to 1,155 s each on 16 vCPUs (AMD EPYC).", "r²SCAN and HSE06 levels of a strained layer in VASP, 2 runs (32 atoms): 995 to 1,143 s each on 16 vCPUs (AMD EPYC).", "r²SCAN levels of a strained layer, without and with spin–orbit coupling, in VASP, 2 runs (32 atoms): 364 to 772 s each on 16 vCPUs (AMD EPYC).", "r²SCAN relaxation of the superlattice in VASP, 2 runs (96 atoms): 607 to 888 s each on 60 vCPUs (Intel Xeon)."]}